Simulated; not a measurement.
{"formula": "NaIn4I5", "space_group": "I4/m", "property": "band gap", "method": {"name": "HSE06, without phonons or spin–orbit coupling, but for the values that name the coupling", "program": "dft", "known_error": "In our tests on 31 oxides and halides of Zn, Cd, Ga, In, Ge, Sn or Sb, HSE06's gap was nearly always narrower than the measured one, by 0.55 eV on average."}, "notes": ["The change that spin–orbit coupling makes to the gap is from HSE06 made self-consistent with it.", "Coordinates of k are in the reciprocal axes of the conventional cell."], "structure": {"cell": {"a": 10.74, "c": 6.798}, "sites": [["Na", "2a", 0, 0, 0], ["In", "8h", 0.1961, 0.4045, 0], ["I", "2b", 0, 0, 0.5], ["I", "8h", 0.1045, 0.7242, 0]], "relaxed_in": "r²SCAN+rVV10", "starting_structure": "a calculated one from the Alexandria database"}, "values": {"band_gap_eV": 2.1, "gap_type": "direct", "valence_top_at": "zone-boundary point k = (0.5, 0, 0.5)", "conduction_bottom_at": "zone-boundary point k = (0.5, 0, 0.5)", "least_direct_gap_eV": 2.1, "band_gap_with_spin_orbit_eV": 2.04, "least_direct_gap_with_spin_orbit_eV": 2.04}, "ground_state": {"method": "r²SCAN+rVV10", "program": "dft", "energy_above_hull_meV_per_atom": 55, "band_gap_eV": 1.77, "band_gap_with_spin_orbit_eV": 1.72, "magnetic_order": "none"}, "run_times": {"this_property": ["HSE06 single point with band energies, 2 runs (10 atoms): 11 s (3×3×3 k-mesh, bands at 1 k-point) and 33 s (45 k-points, bands at 2 k-points) on 16 vCPUs (Intel Xeon).", "HSE06+SOC single point with band energies (10 atoms, 3×3×3 k-mesh, bands at 1 k-point): 81 s on 32 vCPUs (Intel Xeon).", "Together these used 55 vCPU-minutes."]}}